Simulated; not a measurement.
{"film": "amorphous In–Zn oxide (In:Zn = 1:2)", "defect": "an oxygen vacancy", "series": "Oxygen vacancies in amorphous In–Zn oxide (In:Zn = 1:2), from site to site", "method": "Plane-wave PAW DFT in our DFT code, at the one k-point (¼, ¼, ¼) and at the film's own fixed lattice. r²SCAN found the structures, with the middle of a smooth cutoff at 330 eV in the searches and then at 540 eV. HSE06, DD-PBE0 and HISS are single points at those structures, at 510 eV. DD-PBE0 has 1/ε∞ = 0.249 of exact exchange, by the film's calculated ε∞, and HISS is a double range-separated hybrid. An even number of electrons was relaxed without spin, and then tested for a lower magnetic state in r²SCAN, but in the hybrids only at saddles with a narrow gap. \"HSE06, relaxed\" is no single point, but has each structure converged again in HSE06. At each charge DFT relaxed starting structures about the site, and for a full shell that stayed there a learned potential proposed more. The lowest form at the site was taken, which needn't be the lowest in the cell. Where hops were searched, it then settled, step by step, into any lower minimum that it reaches with its electrons kept, either over less than 0.2 eV or, if that minimum is no hop away, by a way no higher than its lowest hop. Values are for the settled form unless they say otherwise. A vacancy lies at that O site of the perfect film which is left over when all O are matched to those by the least movement, so it can move while trapped electrons stay on some of the same metals. An ionised one often settles at another site, and its main level then includes that move. Annealing, which wasn't done, would let an ionised one find lower sites and the glass close up further about it, and so raise its levels. A formation energy has the Fermi level at the conduction edge, counts O from ½O₂ and H from ½H₂ at rest, and has Kumagai and Oba's correction for a charge's images. A level (q/q′) is the Fermi level at which those charges tie. Levels are counted from the same method's conduction edge in the perfect cell, with its atoms at rest, so a negative one is in the gap and a positive one in the band. That edge is at Γ, from a 2×2×2 mesh. Electrons that spread over more than a quarter of the atoms are the band's, and give no value. Atoms' shares and charges, lengths and harmonic wavenumbers are r²SCAN's. A free energy adds the ideal gas and three modes for each atom that comes or goes, and no other change in the film's vibrations or edges. To see whether the glass itself had relaxed, each full shell's form was undone, with any missing O put back in the best of up to 25 holes. A form one hop away wasn't, and may include such a gain. It's the end of one of the lowest few hops, and others may end lower. In, Ga and Zn count as bonded to O within 2.65, 2.35 and 2.5 Å, and to H within 2.45, 2.2 and 2.25. A bond to O is broken or made if it passes that by 0.15 Å on both sides. Coordinates are in Å from the O, the vacant site, the H or the middle of two H.", "film's_making": "The film is modelled by 7 cubic, periodic and stoichiometric cells of 156 atoms, with no surface and no hydrogen of their own. A learned potential cooled each from a melt, at 10 K/ps from 1,900 to 700 K, at no pressure. 1 more of this film's cells was dropped for beginning to crystallise. r²SCAN relaxed the cells to zero pressure, though a cube keeps a shear stress of about 1 GPa, and aged them: it put a vacancy (neutral, and +2) or a proton at each O, or a hydride beside each metal atom, relaxed, undid that and relaxed again, and kept any form that was over 0.04 eV lower with no O–O or metal–metal bond. A wider search can still find lower ones. A sputtered or ALD film isn't made so, and its structure may differ.", "known_errors": "At 34 sites r²SCAN's search was repeated with twice the effort and another seed. Of their 60 forms, 49 kept their energy within 0.05 eV. Seven came out lower, by up to 0.4 eV (about 30% of r²SCAN's gap), and four higher, by up to 0.75. Forms in five compositions were relaxed again in cells eight times as large, in r²SCAN at the lower cutoff and with no new search. Some bare vacancies then gave their electrons to the band, and fell by 0.4 to 1.5 eV (30% of r²SCAN's gap or more), so the small cell can hold forms that a film wouldn't. They were all three neutral ones whose filled level lay within 0.3 eV of the conduction edge, three of 13 from there to 0.7, and seven of nine at +1 within 0.6, but none of 13 deeper forms. With electrons kept at the defect, 39 levels moved by 0.05 eV (root mean square; 4% of that gap), and 81 formation energies by 0.06, but 20 others, in which more than five atoms move over 0.5 Å, by 0.18 (15%). At the same structures, 16 r²SCAN levels differed in VASP by 0.04 eV, and 40 formation energies by 0.07 (root mean squares; 3 and 5% of the gap). From each method's conduction edge, 29 levels lay on average 0.57 eV higher in r²SCAN than in the RPA with G₀W₀'s edge, and 0.40 higher in HSE06 (19 and 14% of G₀W₀'s gap). DD-PBE0's and HISS's differed from the RPA's by 2 and 5% of it (root mean squares), though their gaps are 17% wider. Where the ionised vacancy barely stays at its site, how far it settles depends on the search. ", "lab_check": "We found no measured thermodynamic level or formation energy of this defect in an amorphous film, so those and their trends with composition are unchecked. In crystalline ZnO, each method makes the vacancy deep, with no stable +1 charge, as is observed. Its filled level's depth there was 32% (1.0 eV) less than its absorption peak's energy in HSE06, which misses our bar of 0.8 eV, and 9 to 11% less in DD-PBE0 and HISS. With no bar set, 53 neutral vacancies' filled levels in amorphous InGaZnO₄ were compared with the mean optical depths of states in two sorts of transistor, which were put down to vacancies only by comparison with DFT. On average HSE06's were 17 and 31% too shallow, DD-PBE0's 36 and 13% too deep, and HISS's within 15%. HSE06's gap of amorphous InGaZnO₄ is 21% under measured ones, and DD-PBE0's and HISS's are 8 to 9% over.", "cell": {"atoms": "In24 Zn48 O84", "side_Å": 12.46, "film's_density_g/cm³": 6.17}, "site": "cell 1, site 131 (In2Zn3), an O that was chosen at random, apart from its cell's others", "that_O_in_the_perfect_film": {"its_metals_(and_how_many_O_each_has)": "Zn at 2.11 Å (4 O), Zn at 2.13 Å (4 O), Zn at 2.18 Å (5 O), In at 2.19 Å (6 O), In at 2.25 Å (6 O)", "Bader_charge_e": -1.31, "electron's_potential_energy_over_the_mean_at_O_eV": -0.02, "atoms_within_3.5_Å_xyz": "O 0.00 0.00 0.00; Zn -0.46 -0.65 1.96; Zn -0.33 1.99 0.67; Zn -2.13 -0.38 -0.20; In 0.20 0.47 -2.14; In 1.25 -1.84 -0.33; O -2.21 1.59 0.21; O -0.10 1.21 2.50; O -1.69 -0.65 -2.15; O 0.61 -2.27 1.79; O 2.19 1.07 -1.77; O 1.12 -1.47 -2.46; O 2.88 -1.01 0.71; O -2.43 -1.09 1.78; Zn 3.10 0.75 -0.15; O -0.39 -3.21 -0.92; O -0.78 2.41 -2.32"}, "cell's_gap_eV": {"r²SCAN": 0.96, "HSE06": 2.05, "DD-PBE0": 2.73, "HISS": 2.94, "HSE06, relaxed": 2.13}, "calculated_static_permittivity_in_the_correction": 14.1, "charges": [{"charge": "+2", "starting_structures": "27, of which 3 went to another place or bonding", "has_settled_at_another_O_site": {"its_metals_(and_how_many_O_each_has)": "Zn at 2.05 Å (4 O), In at 2.19 Å (5 O), In at 2.22 Å (6 O), In at 2.30 Å (5 O), Zn at 2.33 Å (5 O)", "Bader_charge_e": -1.3, "electron's_potential_energy_over_the_mean_at_O_eV": 0.23}, "from_the_chosen_site_Å": 3.36, "film's_change": {"furthest_move": "O by 3.34 Å", "move_over_0.5_Å": "2 O", "bonds_broken": "3 In–O and 2 Zn–O", "bonds_made": "1 In–O and 3 Zn–O"}, "atoms_within_3.5_Å_xyz": "O -1.87 -0.29 1.03; Zn -0.45 0.74 -2.00; O -0.44 -1.34 -1.87; In 1.73 1.46 0.68; In -0.26 -0.75 2.28; O 1.30 1.51 -1.39; Zn -2.07 -1.04 -0.72; In 1.56 -1.69 -1.26; O 2.67 -0.29 -0.13; O 1.32 -1.88 1.57; O 0.98 0.93 2.65; O -1.31 2.40 -1.24; O 0.37 3.19 0.92; Zn -1.74 2.81 0.71", "formation_energy_eV": {"r²SCAN": 1.95, "HSE06": 2.05, "DD-PBE0": 2.66, "HISS": 3.07, "HSE06, relaxed": 2.09}, "of_which_the_images'_correction_in_r²SCAN_eV": 0.42, "formation_energy_at_the_chosen_site,_before_it_settles_eV": {"r²SCAN": 3.01, "HSE06": 3.19, "DD-PBE0": 3.8, "HISS": 4.3, "HSE06, relaxed": 3.23}}, {"charge": "+1", "starting_structures": "3, of which 3 gave electrons to the conduction band", "no_form": "r²SCAN found none here, and the hybrids weren't tried."}, {"charge": "0", "starting_structures": "30, of which 29 gave electrons to the conduction band", "trapped_electrons": {"of_the_highest_filled_level": "In with 5 O has 17% (and gains 0.66 e), Zn with 3 O has 13% (and gains 0.30 e)", "closest_of_those_metals": "In–Zn at 2.83 Å, against 3.24 in the perfect film"}, "film's_change": {"furthest_move": "O by 1.13 Å", "move_over_0.5_Å": "1 O and 1 In", "bonds_broken": "2 In–O and 1 Zn–O", "bonds_made": "1 In–O and 2 Zn–O"}, "atoms_within_3.5_Å_xyz": "Zn -0.19 1.92 0.54; In 0.38 0.62 -1.90; Zn -2.04 -0.63 -0.23; In 1.26 -1.78 -0.26; O -0.85 -2.24 -0.51; O -2.11 1.35 0.18; Zn -0.58 -0.74 2.36; O -0.07 1.16 2.37; O 0.64 -2.19 1.84; O 1.06 -1.50 -2.38; O -1.69 -0.47 -2.51; O 2.86 -0.89 0.72; Zn 3.18 0.85 -0.21; O -2.51 -1.18 1.79; O 2.53 0.85 -1.99", "trapped_electrons'_Kohn–Sham_level_eV": {"r²SCAN": -0.09, "HSE06": -0.54, "DD-PBE0": -1.16, "HISS": -0.93, "HSE06, relaxed": -0.68}, "formation_energy_eV": {"r²SCAN": 3.63, "HSE06": 3.37, "DD-PBE0": 3.39, "HISS": 3.89, "HSE06, relaxed": 3.35}}], "level_(+2/0)_from_the_conduction_edge_eV": {"r²SCAN": 0.84, "HSE06": 0.66, "DD-PBE0": 0.37, "HISS": 0.41, "HSE06, relaxed": 0.63}, "stable_charge_at_the_conduction_edge,_before_any_hop": {"r²SCAN": "+2", "HSE06": "+2", "DD-PBE0": "+2", "HISS": "+2", "HSE06, relaxed": "+2"}, "those_methods_agree_on_it": true, "levels_with_every_charge_at_the_chosen_site_eV": {"(+2/0)": {"r²SCAN": 0.31, "HSE06": 0.09, "DD-PBE0": -0.2, "HISS": -0.21, "HSE06, relaxed": 0.06}}, "repeats": [{"method": "Exact exchange with RPA correlation in our DFT code, on r²SCAN's orbitals, with a screening cutoff of 200 eV and at the same k-point and structures. The program warns of so coarse a mesh, but in one InGaZnO₄ cell a 2×2×2 one moved a level and two barriers by under 0.01 eV (about 1% of a barrier). The gap and the edge are G₀W₀'s, on r²SCAN, with a 2×2×2 mesh and a screening cutoff of 100 eV, and the images' correction is r²SCAN's.", "cell's_gap_eV": 2.37, "level_(+2/0)_from_the_conduction_edge_eV": 0.42}], "notes": ["At charge 0, in r²SCAN, the highest filled level lies over the conduction edge or within 0.3 eV of it, so in a larger cell the band may take its electrons.", "At charge 0, r²SCAN's search found a way under 0.2 eV high on which it gives electrons to the conduction band."], "note_on_the_runs": "A run of rough relaxations has up to four, with the time of all and the steps of the longest.", "run_times": ["rough r²SCAN relaxations of a search, in our DFT code, 34 runs (155 to 156 atoms): 41 to 477 s each on 8 vCPUs (AMD EPYC).", "relaxations with a learned potential, and not DFT (155 atoms): 7 s on one shared H100.", "r²SCAN relaxation and single point, in our DFT code, 4 runs (155 to 156 atoms): 129 to 215 s each on 8 vCPUs (AMD EPYC).", "single points in HSE06, DD-PBE0, HISS, with the search for lower states, in our DFT code, 4 runs (155 to 156 atoms): 33 to 81 s each on one H200.", "HSE06 relaxation and single point, in our DFT code, 4 runs (155 to 156 atoms): 17 to 25 s each on one H200.", "the molecule O₂ in each method, in our DFT code (2 atoms): 65 s on one H200.", "r²SCAN force constants by finite differences, in our DFT code (156 atoms): 130 s on 8 vCPUs (AMD EPYC).", "single point with r²SCAN, then GW, in our DFT code (156 atoms): 32 s on one H200.", "single point with r²SCAN, then the RPA, in our DFT code, 2 runs (155 atoms): 70 to 73 s each on one H200.", "rough r²SCAN relaxations of a search, in our DFT code (156 atoms): 11 s on one H200.", "r²SCAN relaxation and single point, in our DFT code (156 atoms): 20 s on one H200.", "single points in r²SCAN, HSE06, DD-PBE0, HISS, with the search for lower states, in our DFT code (156 atoms): 101 s on one H200.", "single points in HSE06, with the search for lower states, in our DFT code (156 atoms): 31 s on one H200."]}